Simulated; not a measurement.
{"formula": "Ba3Sr2Al5Sn", "space_group": "P-6m2", "property": "optical response and colour of a metal", "method": {"name": "r²SCAN", "program": "dft", "known_error": "In our tests on 21 metals, its reflectance near 633 nm missed the measured one by 4 percentage points in the median, but by 19 to 28 in copper, TiN and AuAl₂, and in an earlier test by 38 in VN."}, "notes": ["The spectrum is that of independent particles, without local fields or spin–orbit coupling. The free electrons' damping isn't calculated, but taken as 0.1 eV. The transitions between bands are smeared by 0.1 eV, and their lifetimes, which would smooth peaks and dips, are left out.", "A reflectance is a flat surface's at normal incidence, and the colour is that of its mirror reflection in daylight. They and ε are means over polarisations. The film is free-standing and has that mean ε, and the sunlight is AM1.5G. The sphere is far smaller than the wavelength, and a value for a range is a mean over photon energy.", "The lowest plasmon is taken as the first energy at which ε₁ rises through zero with an ε₂ under 2, or under 5 if that zero is sharp. The strongest peak of energy loss can lie far higher. Over 8 eV ε₁ often grazes zero, so the plasmon can be many eV wide, and another zero could have counted. Its energy hasn't been tested against measurement."], "structure": {"cell": {"a": 6.005, "c": 11.06}, "sites": [["Ba", "1a", 0, 0, 0], ["Ba", "2h", "1/3", "2/3", 0.3274], ["Sr", "2i", "2/3", "1/3", 0.1986], ["Al", "2g", 0, 0, 0.3194], ["Al", "3k", 0.8231, 0.1769, 0.5], ["Sn", "1c", "1/3", "2/3", 0]], "relaxed_in": "r²SCAN", "starting_structure": "a calculated one from the Open Quantum Materials Database"}, "values": {"unscreened_plasma_energy_of_free_electrons_eV": 2.39, "least_unscreened_plasma_energy_over_polarisations_eV": 2.13, "polarisation_of_plasmon_and_onset": "along c", "lowest_plasmon_eV": 10.63, "interband_onset_eV": null, "reflectance_percent": {"450 nm": 49, "550 nm": 50, "633 nm": 51, "650 nm": 50}, "permittivity_at_633_nm": {"ε1": 4.2, "ε2": 20}, "interband_ε2": {"0.5 eV": 15, "0.75 eV": 21, "1 eV": 24, "1.25 eV": 21, "1.5 eV": 22, "2 eV": 20, "3 eV": 15, "5 eV": 4.3}, "colour_CIELAB": {"L*": 77, "a*": -1, "b*": 1, "C*": 2}, "sunlight_absorbed_by_an_opaque_piece_percent": 49, "daylight_through_a_10_nm_film_percent": 24, "width_of_hyperbolic_range_eV": 0.0, "absorption_of_a_small_sphere_in_water_um2_per_um3": {"400 to 700 nm": 15, "700 to 1350 nm": 5.1}, "mean_interband_ε2_from_800_to_2500_nm": 21}, "ground_state": {"method": "r²SCAN", "program": "dft", "energy_above_hull_meV_per_atom": 45, "magnetic_order": "none"}, "notes_on_the_results": {"notes": ["The free electrons' plasma energy is 2.39 eV (2.1 across c and 2.8 along c). The plasmon is given for light polarised along c, where the crystal conducts best. That polarisation's ε₁ first rises through zero at 0.64 eV, but with an ε₂ of 12 that is too damped to count as a plasmon. The lowest zero that is sharp, or has little loss, is the plasmon at 10.63 eV.", "Up to 8 eV, the mean ε₂ of the transitions between bands has a local peak of 24 at 1.0 eV. For light polarised along c, the ε₂ of the transitions between bands is already over 1 at 0.3 eV, the lowest energy that is looked at, so no onset is given. A clear window, in which it stays under 1 just above the plasmon, is looked for only where the plasmon lies under 5 eV.", "At 633 nm, depending on the polarisation, it reflects 52% across c and 48% along c, a contrast of 4 points.", "The absorption of a small sphere of it in water has no strong, clear peak between 0.5 and 5 eV, but rises to 120 μm² per μm³ by 5 eV. The sphere's plasmon needs ε₁ near −3.5 and a small ε₂.", "From 2.36 eV to 2.99 eV, ε₁ is negative for one polarisation and positive for another, and that is the widest of several such stretches. But to count as hyperbolic it has to be larger in size than ε₂ in both, and no such range is 0.05 eV wide. Within that stretch it comes nearest at 2.47 eV, where ε is −3.2 + 19i across c and 2.3 + 14i along c."]}, "run_times": {"this_property": ["r²SCAN single point with independent-particle optics (11 atoms, 196 k-points, 158 bands, k·p interpolation between the k-points): 1.7 min on 4 vCPUs (AMD EPYC)."]}}